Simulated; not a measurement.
{"formula": "La2MgIn8", "space_group": "P4/mmm", "property": "Bader charges", "method": {"name": "r²SCAN, with Bader's analysis of the density", "program": "our DFT code", "known_error": "In our tests on over 100 crystals, our DFT code's and VASP's mean charges of an element differed by 0.01 e in the median, and by about 0.3 e at most, in perchlorates, where our DFT code's match a calculation with all the electrons."}, "notes": ["Sites are numbered by element in the order of the structure's list, and are given only where an element's atoms differ by 0.05 e or more.", "A Bader charge is not an oxidation state: in a salt it's usually smaller, and in an alloy it also counts how the atoms share the space.", "Our own script averages the atoms' charges, and gives any maximum of the density on a bond between two like atoms of a non-metal or metalloid to those atoms.", "Electrons between the atoms, as in an electride, count as an atom's unless the density has a maximum there."], "structure": {"cell": {"a": 4.893, "c": 12.397}, "sites": [["La", "2g", 0, 0, 0.3113], ["Mg", "1a", 0, 0, 0], ["In", "2e", 0, 0.5, 0.5], ["In", "2h", 0.5, 0.5, 0.3111], ["In", "4i", 0, 0.5, 0.1289]], "relaxed_in": "r²SCAN", "starting_structure": "a calculated one from the Alexandria database"}, "values": {"mean_charges_e": {"La": 1.25, "Mg": 1.5, "In": -0.5}, "charges_of_unlike_sites_e": {"In1": -0.43, "In2": -0.36, "In3": -0.61}, "mean_basin_volumes_Å3": {"La": 24.0, "Mg": 6.6, "In": 30.3}}, "ground_state": {"method": "r²SCAN", "program": "our DFT code", "energy_above_hull_meV_per_atom": 25, "magnetic_order": "none"}, "run_times": {"this_property": ["Our DFT code, r²SCAN single point with Bader charges (11 atoms, 294 k-points): 29 s on 4 vCPUs (AMD EPYC)."]}}